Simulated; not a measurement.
{"formula": "Y2NiAl6Si4", "space_group": "R-3m", "property": "plasma frequency and Fermi velocity", "method": {"name": "r²SCAN", "program": "The DFT code and BoltzTraP2 26.3.1", "known_error": "In our tests on 28 metals, its plasma frequencies missed the measured ones by 13% in the median and were mostly too high, most of all in the magnets Fe and FeSn, at 1.7 and 2.6 times the measured."}, "notes": ["BoltzTraP2 interpolated the bands from 266 irreducible k-points. The sums over the Fermi surface are at 300 K, without spin–orbit coupling. The plasma frequency is Drude's, unscreened. All electrons are taken to have one mean free path λ, which isn't calculated. Correlations that make electrons heavier are left out."], "structure": {"cell": {"a": 4.095, "c": 50.591}, "sites": [["Y", "6c", 0, 0, 0.4325], ["Ni", "3a", 0, 0, 0], ["Al", "6c", 0, 0, 0.047], ["Al", "6c", 0, 0, 0.1847], ["Al", "6c", 0, 0, 0.3201], ["Si", "6c", 0, 0, 0.1346], ["Si", "6c", 0, 0, 0.2678]], "relaxed_in": "r²SCAN", "starting_structure": "a calculated one, made by putting other elements into a structure from the Materials Project or the Crystallography Open Database and relaxing it with the learned potential PET-OMat"}, "values": {"plasma_frequency_eV": 3.73, "rms_fermi_velocity_1e5_m_per_s": 6.87, "resistivity_times_mean_free_path_1e-16_ohm_m2": 25.7, "lowest_plasma_frequency_eV": 2.06, "highest_plasma_frequency_eV": 4.33, "resistivity_times_mean_free_path_along_best_axis_1e-16_ohm_m2": 19.4, "resistivity_times_mean_free_path_along_worst_axis_1e-16_ohm_m2": 73.5}, "ground_state": {"method": "r²SCAN", "program": "dft", "energy_above_hull_meV_per_atom": 0, "magnetic_order": "none"}, "notes_on_the_results": {"notes": ["The plasma frequency is 4.33 eV in the ab plane and 2.06 along c, with a root mean square of 3.73. On their own k-mesh, these sums have 0.21 states per eV and atom at the Fermi level.", "The resistivity times λ is 19.4 × 10⁻¹⁶ Ω m² in the ab plane and 73.5 along c, with a harmonic mean of 25.7."]}, "run_times": {"this_property": ["r²SCAN single point with band energies (13 atoms, 200 k-points, bands at 40 k-points): 21 s on 4 vCPUs (AMD EPYC).", "r²SCAN single point with band energies, 4 runs (13 atoms, 200 k-points): from 8 s (bands at 111 k-points) to 13 s (bands at 320 k-points) on 16 vCPUs (AMD EPYC), summing to 43 s.", "BoltzTraP2, band interpolation and Boltzmann transport, 3 runs (13 atoms): from 4 s (5 bands, 40 irreducible k-points) to 5 s (7 bands, 266 irreducible k-points) on 4 vCPUs (AMD EPYC), summing to 14 s.", "Together these used 14 vCPU-minutes."]}}